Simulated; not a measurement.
{"material": "amorphous La₀.₆Al₀.₄O₁.₅ on monolayer MoS₂", "family": "amorphous insulators on monolayer channels", "design": {"channel": "MoS2", "host": "La", "guest": "Al", "share": 0.4, "nitrogen": 0}, "what": "one periodic stack of amorphous La₀.₆Al₀.₄O₁.₅ and monolayer MoS₂, with two interfaces", "formula": "Al18La26Mo12H8O70S24", "method": "A stack is periodic, with one perfect trigonal prismatic sheet of 12 formula units between the two faces of a film of the insulator. The film was melted and quenched alone by the learned potential PET-MAD, with every mass set to 25 u, and four hydrogens on each face, which extra anions balance (two H₂O in an oxide). Restraints kept it within 21 Å, the anions apart, and each hydrogen on an anion near its face. That potential, with D3's dispersion, laid the sheet on the film and set the stack's height. Then r²SCAN+rVV10 relaxed its atoms for up to about eight steps at Γ, and r²SCAN at one other k-point lined up the sheet and the film's middle by the potentials at their atoms. The insulator's edges are medians over 6 cells of the glass alone, which PET-MAD quenched and r²SCAN relaxed. They are from PBE0 with 1/ε∞ of exact exchange, in one snapshot of PET-MAD's zero-point and 300 K vibrations. The sheet is cut from the 2H crystal, as r²SCAN+rVV10 relaxes that. Its edges are the free sheet's in HSE06, each moved as spin–orbit coupling moves r²SCAN's. The code is our DFT code, but for the crystal, the spin–orbit shifts and the glass's ε∞, which are VASP's.", "check_against_measurements": {"summary": "This method failed its check, against 20 barriers for holes by photoemission on MoS₂ and WS₂ of one or more layers. A change of insulator was 1.31 eV off (root mean square), where 0.5 was allowed and predicting no change gives 1.28. The values were 1.0 eV off, and the worst, one each of TiO₂ and ZnO, 2.5 eV. Three changes of channel on silica were 0.95 eV off, against 0.57. Six conduction edges by internal photoemission were from 0.4 eV too low to 1.4 eV too high. These figures are from before hydrogen was tethered to the anions in the melt. The channel's gap, which the barrier for electrons subtracts, is unchecked, as are the density, the permittivity and the bonds.", "properties": {}}, "caveats": ["The barriers rest on the dipoles of the film's faces, which the potential and the assumed amount of hydrogen set, and the standard errors leave that out. The potential feels no long-range field, and nothing keeps a film unpolarised. So a stack's barriers are for the film's middle, between faces whose own can differ by 2 eV. An insulator that is grown on a sheet may meet it quite differently, and its screening of the sheet's gap isn't included.", "A stack has a gap if r²SCAN gives it over 0.3 eV at its one k-point. The others are averaged in, and the mean is unsound if they are the majority.", "By our own rule, a cell is partly crystallised if its cations' strongest Bragg peak is over half a perfect crystal's. Glassy ones have 0.15 to 0.4 of it, and some lie between.", "The hybrid's gaps of these glasses can miss those of real films by about 2 eV either way. Silica's is 9.9 eV against a measured 8.9 (Afanas'ev and Stesmans, 2000).", "The quick quench leaves defects in some films, such as molecules of water, or silicon with under four anions."], "this_stack": {"electron_barrier_ev": 3.445, "hole_barrier_ev": 0.435, "r2scan_gap_at_one_k_point_ev": 1.211}, "mean_of_all_stacks": {"electron_barrier_ev": 3.421, "hole_barrier_ev": 0.458, "percent_with_a_gap": 100.0}, "partly_crystallised": false, "strongest_bragg_peak_of_the_cations": 0.207, "closest_pair_across_without_hydrogen": {"atoms": "S–O", "angstrom": 2.73}, "hydrogens_on_no_anion": 0, "oxygens_with_two_or_more_hydrogens": 0, "quench_ps": 14.4, "structure_from_learned_potential": {"lattice_angstrom": [[11.0, 0.0, 0.0], [-5.5, 9.526, 0.0], [0.0, 0.0, 26.607]], "sites_fractional": [["Mo", 0.1795, 0.6797, 0.054], ["S", 0.8459, 0.3472, 0.9954], ["S", 0.8467, 0.3476, 0.1128], ["Mo", 0.3454, 0.0146, 0.0537], ["S", 0.0142, 0.6817, 0.9969], ["S", 0.0134, 0.6809, 0.1127], ["Mo", 0.1783, 0.1819, 0.0536], ["S", 0.8449, 0.8479, 0.996], ["S", 0.8438, 0.8467, 0.1121], ["Mo", 0.3457, 0.5138, 0.0533], ["S", 0.0111, 0.1806, 0.9955], ["S", 0.0137, 0.1831, 0.1125], ["Mo", 0.5128, 0.8476, 0.0545], ["S", 0.1789, 0.5141, 0.995], ["S", 0.1796, 0.5136, 0.112], ["Mo", 0.5111, 0.3461, 0.054], ["S", 0.177, 0.0137, 0.996], ["S", 0.179, 0.0166, 0.1119], ["Mo", 0.6777, 0.6807, 0.054], ["S", 0.3464, 0.3467, 0.9949], ["S", 0.3456, 0.3479, 0.112], ["Mo", 0.847, 0.0154, 0.0549], ["S", 0.5129, 0.6828, 0.9953], ["S", 0.5112, 0.6797, 0.1124], ["Mo", 0.6799, 0.1818, 0.0544], ["S", 0.346, 0.847, 0.9959], ["S", 0.3442, 0.8469, 0.1123], ["Mo", 0.8463, 0.5131, 0.0544], ["S", 0.5134, 0.1809, 0.9956], ["S", 0.5119, 0.1815, 0.1124], ["Mo", 0.0118, 0.8479, 0.0545], ["S", 0.6784, 0.5132, 0.9967], ["S", 0.6781, 0.5134, 0.1122], ["Mo", 0.0124, 0.3474, 0.0537], ["S", 0.6818, 0.015, 0.9972], ["S", 0.679, 0.0151, 0.1131], ["O", 0.3143, 0.0205, 0.9022], ["O", 0.4456, 0.5516, 0.875], ["O", 0.6241, 0.6595, 0.5634], ["La", 0.5118, 0.6392, 0.3243], ["La", 0.2616, 0.8624, 0.758], ["O", 0.585, 0.8954, 0.5163], ["O", 0.3902, 0.53, 0.6951], ["Al", 0.6874, 0.0532, 0.4795], ["O", 0.8429, 0.4795, 0.3637], ["La", 0.6507, 0.2004, 0.7802], ["O", 0.5613, 0.9421, 0.6237], ["La", 0.1281, 0.0785, 0.3438], ["O", 0.8748, 0.9789, 0.791], ["O", 0.3055, 0.3919, 0.3852], ["O", 0.7839, 0.8316, 0.4915], ["O", 0.8668, 0.2357, 0.8215], ["Al", 0.604, 0.7453, 0.5113], ["Al", 0.49, 0.8771, 0.4013], ["La", 0.4666, 0.3295, 0.416], ["La", 0.5919, 0.6346, 0.6464], ["O", 0.8391, 0.4818, 0.5675], ["O", 0.4095, 0.0196, 0.5512], ["La", 0.5931, 0.2977, 0.5583], ["O", 0.4803, 0.3795, 0.6113], ["Al", 0.0503, 0.9854, 0.6327], ["O", 0.3215, 0.6778, 0.7893], ["O", 0.0205, 0.9854, 0.6975], ["O", 0.0405, 0.2492, 0.3387], ["O", 0.2181, 0.3831, 0.7917], ["O", 0.6313, 0.5609, 0.3801], ["La", 0.8754, 0.4433, 0.6599], ["O", 0.6465, 0.2315, 0.6526], ["Al", 0.2238, 0.72, 0.3324], ["Al", 0.259, 0.0315, 0.5606], ["O", 0.0446, 0.9873, 0.4258], ["La", 0.4751, 0.0893, 0.3084], ["O", 0.6977, 0.119, 0.3153], ["O", 0.828, 0.4226, 0.7503], ["O", 0.3247, 0.0887, 0.3911], ["O", 0.9973, 0.0055, 0.8802], ["La", 0.0378, 0.0918, 0.4992], ["O", 0.7181, 0.7923, 0.7131], ["O", 0.31, 0.4235, 0.2807], ["Al", 0.5899, 0.0531, 0.6742], ["O", 0.4384, 0.0165, 0.2218], ["O", 0.6052, 0.05, 0.4231], ["O", 0.2855, 0.1776, 0.5226], ["Al", 0.2027, 0.3968, 0.3341], ["O", 0.8455, 0.6272, 0.8955], ["Al", 0.8239, 0.7863, 0.2762], ["O", 0.7168, 0.6065, 0.2875], ["O", 0.577, 0.9985, 0.8982], ["Al", 0.0549, 0.2548, 0.6246], ["La", 0.1862, 0.883, 0.2211], ["La", 0.0948, 0.1453, 0.7668], ["O", 0.9093, 0.6992, 0.7387], ["La", 0.2084, 0.9, 0.4459], ["O", 0.9238, 0.682, 0.4527], ["O", 0.8655, 0.1459, 0.4653], ["O", 0.9285, 0.2994, 0.6098], ["La", 0.3612, 0.4183, 0.5454], ["Al", 0.2144, 0.4584, 0.6782], ["O", 0.5657, 0.3176, 0.3362], ["La", 0.8056, 0.0491, 0.868], ["La", 0.4435, 0.5579, 0.7798], ["O", 0.1642, 0.9846, 0.7887], ["O", 0.6857, 0.8298, 0.2727], ["Al", 0.9636, 0.5844, 0.41], ["O", 0.9215, 0.8728, 0.3291], ["O", 0.1017, 0.8999, 0.5312], ["O", 0.1094, 0.5271, 0.6998], ["La", 0.6185, 0.4648, 0.8778], ["Al", 0.4811, 0.0785, 0.877], ["O", 0.7001, 0.5905, 0.8061], ["La", 0.9362, 0.3522, 0.5241], ["O", 0.4476, 0.0453, 0.7096], ["O", 0.4366, 0.9864, 0.8178], ["Al", 0.8853, 0.8087, 0.6984], ["La", 0.8094, 0.7902, 0.4082], ["O", 0.2295, 0.0443, 0.6243], ["O", 0.9068, 0.8012, 0.6299], ["O", 0.2408, 0.5694, 0.3447], ["La", 0.8677, 0.6996, 0.5407], ["O", 0.3997, 0.8578, 0.3438], ["O", 0.0042, 0.4725, 0.4443], ["La", 0.2534, 0.549, 0.4398], ["Al", 0.5461, 0.9865, 0.5634], ["O", 0.6096, 0.838, 0.8131], ["O", 0.1145, 0.7217, 0.3808], ["Al", 0.7358, 0.5218, 0.7489], ["O", 0.3479, 0.7928, 0.4438], ["O", 0.097, 0.696, 0.8196], ["O", 0.5856, 0.7899, 0.391], ["O", 0.2449, 0.0504, 0.2798], ["O", 0.5929, 0.2545, 0.8632], ["O", 0.5497, 0.3509, 0.7587], ["O", 0.5693, 0.4029, 0.4934], ["O", 0.9345, 0.8368, 0.2235], ["O", 0.685, 0.1511, 0.5328], ["O", 0.6871, 0.0362, 0.725], ["O", 0.1082, 0.2711, 0.6885], ["Al", 0.7154, 0.9116, 0.7576], ["O", 0.6933, 0.5188, 0.683], ["La", 0.4164, 0.7832, 0.8633], ["O", 0.2125, 0.4235, 0.6111], ["La", 0.9534, 0.7925, 0.8254], ["O", 0.1731, 0.7297, 0.2726], ["La", 0.4463, 0.2514, 0.6831], ["Al", 0.7037, 0.4902, 0.3355], ["O", 0.0207, 0.0999, 0.5939], ["O", 0.4503, 0.605, 0.486], ["O", 0.1465, 0.3521, 0.502], ["La", 0.8334, 0.2364, 0.3725], ["La", 0.0607, 0.4822, 0.7894], ["H", 0.3065, 0.3523, 0.259], ["H", 0.8919, 0.8333, 0.1913], ["H", 0.7037, 0.9238, 0.2803], ["H", 0.5063, 0.0036, 0.2034], ["H", 0.9048, 0.631, 0.9228], ["H", 0.2525, 0.0135, 0.875], ["H", 0.0527, 0.0241, 0.9102], ["H", 0.3578, 0.4822, 0.8896]]}, "structure_after_r2scan": {"lattice_angstrom": [[11.0, 0.0, 0.0], [-5.5, 9.526, 0.0], [0.0, 0.0, 26.607]], "sites_fractional": [["Mo", 0.1607, 0.675, 0.054], ["S", 0.8266, 0.3416, 0.9954], ["S", 0.8276, 0.3428, 0.1131], ["Mo", 0.3277, 0.0087, 0.0537], ["S", 0.9946, 0.6756, 0.9957], ["S", 0.994, 0.6749, 0.1129], ["Mo", 0.1605, 0.176, 0.0537], ["S", 0.8256, 0.8411, 0.9959], ["S", 0.8253, 0.84, 0.1123], ["Mo", 0.3271, 0.5088, 0.0537], ["S", 0.9925, 0.1754, 0.9955], ["S", 0.9952, 0.1768, 0.1131], ["Mo", 0.4949, 0.8425, 0.0543], ["S", 0.1602, 0.5086, 0.995], ["S", 0.1611, 0.5088, 0.1127], ["Mo", 0.493, 0.3406, 0.0539], ["S", 0.1601, 0.008, 0.9953], ["S", 0.1607, 0.0098, 0.112], ["Mo", 0.6588, 0.6739, 0.054], ["S", 0.3271, 0.3418, 0.9948], ["S", 0.327, 0.3422, 0.1125], ["Mo", 0.8277, 0.009, 0.0552], ["S", 0.4938, 0.6765, 0.995], ["S", 0.4931, 0.6745, 0.1128], ["Mo", 0.661, 0.1753, 0.0548], ["S", 0.3279, 0.8415, 0.9952], ["S", 0.3269, 0.8416, 0.1125], ["Mo", 0.8266, 0.5083, 0.054], ["S", 0.4957, 0.1745, 0.9955], ["S", 0.4932, 0.175, 0.1129], ["Mo", 0.9933, 0.8414, 0.0541], ["S", 0.6589, 0.5072, 0.9953], ["S", 0.6592, 0.5073, 0.1127], ["Mo", 0.9937, 0.3425, 0.0542], ["S", 0.6633, 0.0096, 0.9965], ["S", 0.6607, 0.0086, 0.1138], ["O", 0.3486, 0.1124, 0.8985], ["O", 0.4368, 0.5488, 0.8686], ["O", 0.6296, 0.6598, 0.5624], ["La", 0.5188, 0.6326, 0.324], ["La", 0.2579, 0.8917, 0.7565], ["O", 0.5885, 0.8914, 0.516], ["O", 0.3988, 0.5194, 0.6939], ["Al", 0.6931, 0.0496, 0.4791], ["O", 0.8556, 0.4812, 0.3636], ["La", 0.6703, 0.2033, 0.7794], ["O", 0.561, 0.9477, 0.6239], ["La", 0.1385, 0.0873, 0.3456], ["O", 0.8709, 0.9608, 0.794], ["O", 0.3184, 0.3953, 0.3808], ["O", 0.7871, 0.8299, 0.4898], ["O", 0.8849, 0.2183, 0.8162], ["Al", 0.6078, 0.7417, 0.5096], ["Al", 0.4968, 0.8752, 0.4001], ["La", 0.4798, 0.3356, 0.4166], ["La", 0.6074, 0.6383, 0.6451], ["O", 0.8446, 0.4818, 0.5686], ["O", 0.4099, 0.0131, 0.5484], ["La", 0.594, 0.2916, 0.5591], ["O", 0.4938, 0.3856, 0.6139], ["Al", 0.0557, 0.982, 0.6359], ["O", 0.3249, 0.7001, 0.7768], ["O", 0.0314, 0.9858, 0.7015], ["O", 0.048, 0.2551, 0.3395], ["O", 0.2247, 0.4044, 0.7906], ["O", 0.6439, 0.562, 0.3797], ["La", 0.8848, 0.4468, 0.658], ["O", 0.6555, 0.2398, 0.656], ["Al", 0.2312, 0.7236, 0.3325], ["Al", 0.2614, 0.0262, 0.5618], ["O", 0.0548, 0.9901, 0.426], ["La", 0.4835, 0.092, 0.3085], ["O", 0.7033, 0.115, 0.3141], ["O", 0.8434, 0.4311, 0.7531], ["O", 0.3356, 0.094, 0.391], ["O", 0.9593, 0.9787, 0.8921], ["La", 0.0417, 0.088, 0.5004], ["O", 0.7217, 0.7895, 0.7154], ["O", 0.312, 0.4223, 0.2769], ["Al", 0.5942, 0.0593, 0.6743], ["O", 0.445, 0.0119, 0.2194], ["O", 0.613, 0.0474, 0.4223], ["O", 0.2926, 0.1771, 0.5257], ["Al", 0.21, 0.401, 0.3315], ["O", 0.8307, 0.5969, 0.8932], ["Al", 0.8308, 0.7893, 0.2759], ["O", 0.7292, 0.6086, 0.2871], ["O", 0.5438, 0.9789, 0.9039], ["Al", 0.0555, 0.25, 0.6255], ["La", 0.1915, 0.892, 0.2232], ["La", 0.0802, 0.1567, 0.7699], ["O", 0.93, 0.7079, 0.7437], ["La", 0.2218, 0.9038, 0.4462], ["O", 0.9287, 0.6811, 0.4525], ["O", 0.8715, 0.144, 0.4657], ["O", 0.9307, 0.2959, 0.6099], ["La", 0.3649, 0.4151, 0.5464], ["Al", 0.2219, 0.4541, 0.6777], ["O", 0.5807, 0.3195, 0.3367], ["La", 0.784, 0.0324, 0.8666], ["La", 0.4599, 0.5925, 0.7761], ["O", 0.1627, 0.0048, 0.7978], ["O", 0.6897, 0.8274, 0.2709], ["Al", 0.9733, 0.586, 0.4106], ["O", 0.9313, 0.8819, 0.3272], ["O", 0.1055, 0.8975, 0.531], ["O", 0.1152, 0.5241, 0.6968], ["La", 0.6031, 0.4425, 0.8633], ["Al", 0.4892, 0.0912, 0.8775], ["O", 0.7121, 0.6129, 0.8051], ["La", 0.9424, 0.3495, 0.5235], ["O", 0.4591, 0.0601, 0.7129], ["O", 0.432, 0.999, 0.8194], ["Al", 0.8937, 0.8105, 0.703], ["La", 0.8203, 0.7934, 0.4071], ["O", 0.2325, 0.0337, 0.6259], ["O", 0.9093, 0.7974, 0.6345], ["O", 0.2512, 0.5742, 0.3422], ["La", 0.8718, 0.6955, 0.5384], ["O", 0.4057, 0.8627, 0.3436], ["O", 0.0138, 0.4749, 0.4452], ["La", 0.2603, 0.5462, 0.4383], ["Al", 0.5478, 0.9831, 0.5622], ["O", 0.6042, 0.8518, 0.8104], ["O", 0.123, 0.724, 0.3815], ["Al", 0.7533, 0.5323, 0.753], ["O", 0.3558, 0.7898, 0.443], ["O", 0.135, 0.7229, 0.8322], ["O", 0.589, 0.7849, 0.3897], ["O", 0.2544, 0.0617, 0.2782], ["O", 0.6374, 0.2533, 0.865], ["O", 0.5718, 0.3611, 0.7715], ["O", 0.5824, 0.4031, 0.494], ["O", 0.9376, 0.8372, 0.2216], ["O", 0.688, 0.1473, 0.532], ["O", 0.6976, 0.0392, 0.7225], ["O", 0.1097, 0.2688, 0.6895], ["Al", 0.7201, 0.9142, 0.7571], ["O", 0.6982, 0.5189, 0.6891], ["La", 0.3795, 0.7827, 0.8577], ["O", 0.215, 0.4163, 0.6114], ["La", 0.9591, 0.7986, 0.8324], ["O", 0.1769, 0.7364, 0.2732], ["La", 0.4669, 0.2772, 0.6888], ["Al", 0.7173, 0.4926, 0.3353], ["O", 0.0237, 0.0937, 0.5965], ["O", 0.4552, 0.5979, 0.4851], ["O", 0.1524, 0.3484, 0.5016], ["La", 0.8385, 0.2374, 0.3714], ["La", 0.0781, 0.5021, 0.7853], ["H", 0.3177, 0.3469, 0.2609], ["H", 0.8884, 0.8298, 0.1907], ["H", 0.7061, 0.9204, 0.2798], ["H", 0.511, 0.9834, 0.2092], ["H", 0.883, 0.5654, 0.9129], ["H", 0.2785, 0.0796, 0.8718], ["H", 0.0293, 0.0117, 0.9182], ["H", 0.3411, 0.4712, 0.8677]]}, "definitions": "The barrier for holes is the channel's valence edge less the insulator's, and that for electrons is the insulator's conduction edge less the channel's. By our own rule, the glass's valence edge passes over one filled level for every 20 anions, which in oxides usually puts it 0.2 to 0.7 eV under the highest, and with nitrogen can put it further. Its conduction edge passes over up to as many empty levels that are spread over fewer than ten atoms.", "run_times": ["r²SCAN and HSE06 on the channel in our DFT code, 2 runs (3 to 12 atoms): 8 to 30 s each on 16 vCPUs (AMD EPYC, Intel Xeon).", "melt, quench and vibrations of the glass with PET-MAD, 6 runs (100 atoms): 806 to 864 s each on 4 vCPUs (Intel Xeon).", "r²SCAN relaxation of the glass in our DFT code, 6 runs (100 atoms): 93 to 363 s each on 16 vCPUs (AMD EPYC, Intel Xeon).", "levels of the glass in our DFT code, once with HSE06 and twice with dielectric-dependent PBE0, 6 runs (100 atoms): 216 to 385 s each on 16 vCPUs (AMD EPYC).", "melt and quench of the film with PET-MAD, 16 runs (122 atoms): 1,519 to 2,433 s each on 4 vCPUs (AMD EPYC).", "relaxation of the sheet on the film with PET-MAD and D3, 16 runs (158 atoms): 473 to 673 s each on 4 vCPUs (AMD EPYC).", "r²SCAN+rVV10 relaxation of the stack in our DFT code, 16 runs (158 atoms): 81 to 330 s each on 16 vCPUs (AMD EPYC, Intel Xeon)."]}